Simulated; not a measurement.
{"formula": "Rb4HCl3", "space_group": "Cmmm", "property": "spin–orbit splittings at the band edges", "method": {"name": "r²SCAN with spin–orbit coupling", "program": "dft", "known_error": "In our tests on 11 semiconductors with no atom heavier than tellurium, r²SCAN's split-off energies were typically 5% under the measured ones (in Carrier and Wei, arXiv:cond-mat/0403409), while its gaps are usually too narrow, and its spin splittings have had only one test against measurement (Sakano et al., arXiv:1205.3005)."}, "notes": ["The bands, and so the gap, were made self-consistent with spin–orbit coupling, with no atom moved.", "The crystal has an inversion, which with time reversal keeps every level twofold, so no band's spins are split.", "Coordinates of k are in the reciprocal axes of the conventional cell.", "The remaining notes are on the crystal's structure and ground state.", "The gap in r²SCAN+rVV10 is typically 20 to 30% too narrow, by our tests."], "structure": {"cell": {"a": 9.123, "b": 12.885, "c": 4.554}, "sites": [["Rb", "4g", 0.2622, 0, 0], ["Rb", "4j", 0, 0.257, 0.5], ["H", "2c", 0.5, 0, 0.5], ["Cl", "2d", 0, 0, 0.5], ["Cl", "4e", 0.25, 0.25, 0]], "relaxed_in": "r²SCAN+rVV10", "starting_structure": "a calculated one from the Alexandria database"}, "values": {"r²SCAN_gap_without_the_coupling_eV": 4.2, "r²SCAN_gap_with_the_coupling_eV": 4.2, "valence_top_at": "zone-boundary point k = (0.5, 0.5, 0.5)", "conduction_bottom_at": "zone-boundary point k = (0.5, 0.5, 0)", "valence_spin_splitting_meV": 0, "valence_spin_splitting_coefficient_α_eV_Å": 0, "conduction_spin_splitting_meV": 0, "conduction_spin_splitting_coefficient_α_eV_Å": 0}, "ground_state": {"method": "r²SCAN+rVV10", "program": "dft", "energy_above_hull_meV_per_atom": 15, "magnetic_order": "none"}, "notes_on_the_results": {"notes": ["Without the coupling, neither edge is a threefold level that lies clear of the other bands, so no split-off energy is given."]}, "run_times": {"this_property": ["r²SCAN single point, 2 runs (8 atoms): 8 s (32 k-points) and 12 s (128 k-points) on 4 vCPUs (Intel Xeon).", "r²SCAN single point with band energies, 3 runs (8 atoms, 32 k-points): from 8 s (bands at 63 k-points) to 10 s (bands at 27 k-points) on 4 vCPUs (Intel Xeon), summing to 27 s.", "r²SCAN+SOC single point with band energies (8 atoms, 32 k-points, with a search for the band edges over many further k-points): 6 s on 16 vCPUs (Intel Xeon).", "Together these used 4.7 vCPU-minutes."]}}